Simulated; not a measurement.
{"formula": "Ca5Ga6O14", "space_group": "Cmc2_1", "property": "point defect", "of": {"defect": "O vacancy", "site": ["O", "8b", 0.1608, 0.1494, 0.9096]}, "method": {"name": "r²SCAN supercell at one k-point, searched from several starting structures in PBEsol, corrected for its size, and set against HSE06's band edges", "program": "VASP 6.6.1, with our DFT code for the band edges and the permittivity, and pydefect 0.10.1 for the correction", "known_error": "Seven anion vacancies' levels were 0.6 eV from measured ones on average; formation energies were 0.5 eV off for Schottky and Frenkel pairs, nearly all in halides, and a like calculation of neutral oxygen vacancies was 0.8 eV off."}, "notes": ["The remaining notes are on the crystal's structure and ground state.", "The gap in r²SCAN is typically 20 to 30% too narrow, by our tests."], "caution": "Some of these results are doubtful; see the notes after them.", "structure": {"cell": {"a": 11.49, "b": 11.269, "c": 10.473}, "sites": [["Ca", "4a", 0, 0.0268, 0], ["Ca", "8b", 0.1427, 0.316, 0.0452], ["Ca", "8b", 0.1586, 0.3999, 0.4974], ["Ga", "4a", 0, 0.1997, 0.3049], ["Ga", "4a", 0, 0.4997, 0.2799], ["Ga", "8b", 0.1437, 0.1453, 0.7371], ["Ga", "8b", 0.244, 0.097, 0.2687], ["O", "4a", 0, 0.1129, 0.6723], ["O", "4a", 0, 0.2005, 0.1314], ["O", "4a", 0, 0.3534, 0.3672], ["O", "4a", 0, 0.4884, 0.1082], ["O", "8b", 0.1253, 0.1245, 0.3794], ["O", "8b", 0.1263, 0.4342, 0.8665], ["O", "8b", 0.1608, 0.1494, 0.9096], ["O", "8b", 0.2138, 0.2781, 0.6626], ["O", "8b", 0.2346, 0.028, 0.654]], "relaxed_in": "r²SCAN", "starting_structure": "a calculated one from the Materials Project"}, "values": {"host_band_gap_eV": 4.91, "stable_charges": [2, 0], "further_charges_may_be_stable": true, "transition_levels": [{"charges": "+2/0", "above_valence_band_eV": 2.67, "below_conduction_band_eV": 2.24}], "formation_energy_with_fermi_level_at_valence_band_top_eV": {"+2": -4.92, "+1": -1.49, "0": 0.42}, "formation_energy_with_fermi_level_in_mid_gap_eV": -0.01, "growth_for_these_energies": {"favours_the_defect": "most", "chemical_potentials_from_elements_at_0_K_eV": {"O": -3.63}, "in_equilibrium_with": ["elemental Ga", "solid CaO from the Materials Project"]}, "opposite_growth": {"chemical_potentials_from_elements_at_0_K_eV": {"O": -1.1}, "in_equilibrium_with": ["O₂ gas at 1000 K and 1 bar"], "adds_to_formation_energy_eV": 2.53}}, "ground_state": {"method": "r²SCAN", "program": "our DFT code", "energy_above_hull_meV_per_atom": 2, "magnetic_order": "none"}, "notes_on_the_results": {"notes": ["Charges from +2 to 0 were calculated, in a supercell of 100 atoms whose images lie 11.3 Å apart. There, at one mean-value k-point, away from Γ, VASP relaxed nine defect structures with PBEsol, and then, with r²SCAN, the best at each charge that the defect held. A relaxation stops, often at its first step in the second functional, once it is predicted to gain under 4 meV more in the first or 8 meV in the second, and that gain is counted. One that runs out of steps may have up to 50 meV left. The size correction (after Kumagai and Oba) uses a static permittivity of 7.8 to 11.8 by axis. Of three sites it is on the one that is lowest at a charge of +2, by 1.13 and 1.27 eV in PBEsol. Its other charges were started only there, and on another site its levels may differ. Of the nine sites that O has, only three were calculated.", "Aligned by the mean electrostatic potential, HSE06's valence-band top lies 0.76 eV below r²SCAN's, and its conduction-band bottom 0.34 eV above r²SCAN's, whose gap is 3.81 eV with the supercell's settings. Unless it is said below, a deep level stays put while those edges move, so its depth changes by that edge's shift.", "The level (+2/0) takes more than one electron at once (negative U), and there the charge +1 lies 0.76 eV higher.", "At a charge of +2, one Ga atom nearby moves 1.4 Å away from the site, and then has 4 O at 1.77 to 2.03 Å. At a charge of 0, one O atom nearby moves 3.1 Å, into the empty site (so that the vacancy is then on that atom's site), and then has 1 Ga at 1.86 Å and 3 Ca at 2.31 to 2.54 Å.", "These energies put the crystal 2 meV per atom above its competing phases of other formulas, which is within the functional's error, so it is taken as level with them, which narrows the chemical potentials' range or fixes them.", "No run was made at a negative charge, since the search stops where PBEsol shows no level of the defect's own for more electrons, so such a state isn't ruled out.", "O₂ is taken as no richer than at 1000 K and 1 bar, and all else is at 0 K. With the Fermi level less than 2.46 eV above the valence-band top its energy is below zero, so it would form until it had pushed the Fermi level back.", "At a charge of 0 the vacancy has moved from the site that is named to a neighbouring one, which may be of another kind. Only the nearest neighbours are listed, so longer bonds may be left out. HSE06 often makes so wide a gap too narrow, by a few tenths of an eV or, in the widest, by over 2 eV, so levels may lie further from one edge or both than is given, and one just inside the true gap may be missed. The edges' error also passes into the formation energies of charged states, and of those with a shallow or localised carrier."]}, "run_times": {"this_property": ["Our DFT code, r²SCAN single point (50 atoms, 16 k-points): 30 s on 4 vCPUs (AMD EPYC).", "Our DFT code, HSE06 single point with band energies (50 atoms, 8 k-points, bands at 1 k-point): 5.7 min on 16 vCPUs (AMD EPYC).", "Our DFT code, r²SCAN single point with band energies (50 atoms, 32 k-points, bands at 4 k-points): 14 s on 16 vCPUs (AMD EPYC).", "Our DFT code, r²SCAN DFPT Γ-point phonons, permittivity and Born charges with their ground state (50 atoms, 16 k-points, further k-points of its own for the field's response): 5.0 min on 16 vCPUs (AMD EPYC).", "pydefect, finite-size charge corrections, 9 runs: 2 to 4 s each on 4 vCPUs, summing to 24 s.", "Its runs, timed or not, include those on the perfect crystal, and any on an element, but not those behind its hull of competing phases."]}}